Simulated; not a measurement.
{"formula": "C11H9BrN2O2", "space_group": "P-1", "property": "electric field gradients and quadrupole couplings", "method": {"name": "r²SCAN+rVV10", "program": "dft", "known_error": "In our tests on 74 crystals, 83 quadrupole couplings of various elements lay typically 10% from the measured ones, and within 25% four times in five, though small ones can be far off."}, "notes": ["The gradients are for atoms at rest. Vzz is the tensor's principal value of largest size. A coupling is the size of eQVzz/h, for the isotope's tabulated quadrupole moment Q (Stone, IAEA, INDC(NDS)-0833, 2021). A site's number counts its element's sites in the structure's order.", "Our tests had no ²H, and no ¹⁴N in a molecule. Where water or a CH₃, NH₃ or NH₄ group turns, a measured coupling is an average, and can be far smaller.", "The remaining notes are on the crystal's structure and ground state.", "In a crystal of molecules, the gap in r²SCAN+rVV10 was typically 35 to 45% narrower than by G₀W₀ in our tests."], "caution": "Some of these results are doubtful; see the notes after them.", "values": {"sites": {"C1": {"Vzz_1e21_V_per_m2": 2.72, "asymmetry": 0.48}, "C2": {"Vzz_1e21_V_per_m2": 2.54, "asymmetry": 0.17}, "C3": {"Vzz_1e21_V_per_m2": -3.02, "asymmetry": 0.03}, "C4": {"Vzz_1e21_V_per_m2": 3.88, "asymmetry": 0.97}, "C5": {"Vzz_1e21_V_per_m2": 2.33, "asymmetry": 0.19}, "C6": {"Vzz_1e21_V_per_m2": 1.69, "asymmetry": 0.8}, "C7": {"Vzz_1e21_V_per_m2": 1.0, "asymmetry": 0.33}, "C8": {"Vzz_1e21_V_per_m2": -3.43, "asymmetry": 0.9}, "C9": {"Vzz_1e21_V_per_m2": 2.54, "asymmetry": 0.38}, "C10": {"Vzz_1e21_V_per_m2": 2.75, "asymmetry": 0.23}, "C11": {"Vzz_1e21_V_per_m2": -3.54, "asymmetry": 0.03}, "H1": {"Vzz_1e21_V_per_m2": 2.88, "asymmetry": 0.07, "isotope": "2H", "quadrupole_coupling_size_MHz": 0.199, "highest_NQR_line_MHz": 0.153}, "H2": {"Vzz_1e21_V_per_m2": 2.75, "asymmetry": 0.04, "isotope": "2H", "quadrupole_coupling_size_MHz": 0.19, "highest_NQR_line_MHz": 0.145}, "H3": {"Vzz_1e21_V_per_m2": 2.82, "asymmetry": 0.06, "isotope": "2H", "quadrupole_coupling_size_MHz": 0.195, "highest_NQR_line_MHz": 0.149}, "H4": {"Vzz_1e21_V_per_m2": 3.0, "asymmetry": 0.23, "isotope": "2H", "quadrupole_coupling_size_MHz": 0.207, "highest_NQR_line_MHz": 0.167}, "H5": {"Vzz_1e21_V_per_m2": 1.81, "asymmetry": 0.24, "isotope": "2H", "quadrupole_coupling_size_MHz": 0.125, "highest_NQR_line_MHz": 0.102}, "H6": {"Vzz_1e21_V_per_m2": 2.82, "asymmetry": 0.08, "isotope": "2H", "quadrupole_coupling_size_MHz": 0.195, "highest_NQR_line_MHz": 0.15}, "H7": {"Vzz_1e21_V_per_m2": 2.94, "asymmetry": 0.06, "isotope": "2H", "quadrupole_coupling_size_MHz": 0.203, "highest_NQR_line_MHz": 0.156}, "H8": {"Vzz_1e21_V_per_m2": 2.77, "asymmetry": 0.04, "isotope": "2H", "quadrupole_coupling_size_MHz": 0.191, "highest_NQR_line_MHz": 0.146}, "H9": {"Vzz_1e21_V_per_m2": 2.81, "asymmetry": 0.08, "isotope": "2H", "quadrupole_coupling_size_MHz": 0.194, "highest_NQR_line_MHz": 0.15}, "O1": {"Vzz_1e21_V_per_m2": 11.6, "asymmetry": 0.09, "isotope": "17O", "quadrupole_coupling_size_MHz": 7.16, "highest_NQR_line_MHz": 2.14}, "O2": {"Vzz_1e21_V_per_m2": -12.1, "asymmetry": 0.78, "isotope": "17O", "quadrupole_coupling_size_MHz": 7.46, "highest_NQR_line_MHz": 2.05}, "N1": {"Vzz_1e21_V_per_m2": -6.76, "asymmetry": 0.42, "isotope": "14N", "quadrupole_coupling_size_MHz": 3.34, "highest_NQR_line_MHz": 2.85}, "N2": {"Vzz_1e21_V_per_m2": -6.81, "asymmetry": 0.57, "isotope": "14N", "quadrupole_coupling_size_MHz": 3.37, "highest_NQR_line_MHz": 3.01}, "Br": {"Vzz_1e21_V_per_m2": 72.2, "asymmetry": 0.06, "Vzz_axis": "towards a neighbouring C", "isotope": "79Br", "quadrupole_coupling_size_MHz": 539, "highest_NQR_line_MHz": 270}}}, "structure": {"cell": {"a": 4.871, "b": 9.219, "c": 11.614, "alpha": 79.02, "beta": 84.77, "gamma": 86.33}, "sites": [["C", "2i", 0.0055, 0.1888, 0.0976], ["C", "2i", 0.0394, 0.4441, 0.6882], ["C", "2i", 0.0358, 0.3346, 0.8954], ["C", "2i", 0.0538, 0.9692, 0.7059], ["C", "2i", 0.0644, 0.6557, 0.2151], ["C", "2i", 0.1366, 0.9286, 0.8197], ["C", "2i", 0.1876, 0.0821, 0.6139], ["C", "2i", 0.245, 0.5348, 0.7026], ["C", "2i", 0.241, 0.4286, 0.9079], ["C", "2i", 0.3455, 0.5283, 0.8113], ["C", "2i", 0.3458, 0.0066, 0.8523], ["H", "2i", 0.0413, 0.5497, 0.3965], ["H", "2i", 0.0322, 0.1628, 0.575], ["H", "2i", 0.3439, 0.138, 0.6477], ["H", "2i", 0.2337, 0.8278, 0.0345], ["H", "2i", 0.2146, 0.1702, 0.2541], ["H", "2i", 0.226, 0.7268, 0.225], ["H", "2i", 0.3196, 0.4235, 0.9924], ["H", "2i", 0.2807, 0.0279, 0.5429], ["H", "2i", 0.5061, 0.5995, 0.8216], ["O", "2i", 0.1508, 0.0935, 0.327], ["O", "2i", 0.1999, 0.2486, 0.1313], ["N", "2i", 0.0791, 0.7711, 0.0121], ["N", "2i", 0.4855, 0.9259, 0.121], ["Br", "2i", 0.3977, 0.671, 0.5716]], "relaxed_in": "r²SCAN+rVV10", "starting_structure": "a measured one from the Crystallography Open Database"}, "ground_state": {"method": "r²SCAN+rVV10", "program": "dft", "energy_above_hull_meV_per_atom": 278, "magnetic_order": "none"}, "notes_on_the_results": {"notes": ["By Löwdin's projections, Br's p orbital along the axis of Vzz holds 1.22 electrons, and the two across it 1.95 each on average. These counts move charge from anions to cations, so they compare only between sites with like neighbours, and to about 0.03 electron. In our tests such counts followed large changes of a gradient, but not always those of about 10%.", "Where the asymmetry is near 1, Vzz's sign and axis say little.", "The remaining notes are on the crystal's structure and ground state.", "Its volume ends 6% smaller than in the measured structure from which it began. The calculation leaves out thermal and zero-point expansion."]}, "run_times": {"this_property": ["r²SCAN+rVV10 single point with electric field gradients (50 atoms, 84 k-points): 27 s on 16 vCPUs (Intel Xeon).", "r²SCAN+rVV10 single point (50 atoms, 84 k-points): 43 s on 16 vCPUs (Intel Xeon).", "Together these used 19 vCPU-minutes."]}}